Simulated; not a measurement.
{"formula": "PdAu2In6", "space_group": "Immm", "property": "relaxed structure and formation energy", "method": {"name": "r²SCAN", "program": "our DFT code", "known_error": "On alloys and other crystals with few anions or none in our tests, it missed measured formation enthalpies by 0.05 eV per atom and volumes by 1.5% on average. Its competing phases and elements may have used any of our builds. Put on one zero, their energies agreed within 0.13 meV per atom in nine of ten, but about one magnetic run in fifty ended in another state."}, "notes": ["A learned potential took the relaxation's first steps, and DFT finished it. No distortion of lower symmetry was looked for, except any that an order of spins or orbitals brings, so the crystal may be unstable against one.", "The values with spin–orbit coupling rest on a further run, with no atom moved. All the others leave it out. In our tests on six compounds, our DFT code and VASP differed by 0.01 eV per atom on average in the coupling's effect on the formation energy.", "The hull is built from a list of measured and predicted phases of these elements, in the same method. Most of those were relaxed by a learned potential and then loosely by DFT, which in a few left the potential's cell as it was.", "In our tests the cohesive energies of 22 transition metals missed by 0.4 eV per atom on average, and a compound carries its elements' errors in proportion.", "The states at the Fermi level are averaged over about 0.1 eV.", "A label such as In1 counts that element's sites, in the structure's order.", "The formation energy is relative to fcc Pd (ferromagnetic in r²SCAN, unlike the real metal; the moments lower that metal by about 10 meV per Pd atom), fcc Au and tetragonal In.", "Our list of phases has no other structure of this formula, so none was compared."], "values": {"formation_energy_eV_per_atom": -0.376, "energy_above_hull_meV_per_atom": 0, "cohesive_energy_eV_per_atom": 3.19, "band_gap_eV": 0.0, "states_at_fermi_level_per_eV_per_atom": 0.31, "unenhanced_sommerfeld_coefficient_mJ_per_K2_per_mol_of_atoms": 0.72, "density_g_per_cm3": 9.57, "volume_Å3_per_atom": 22.93, "magnetic_order": "none", "formation_energy_with_spin_orbit_eV_per_atom": -0.389, "band_gap_with_spin_orbit_eV": 0.0, "states_at_fermi_level_with_spin_orbit_per_eV_per_atom": 0.31, "dimensions_of_bonding": 3, "is_polar": false, "nearest_neighbours_Å": {"Pd–In": 2.76, "Au–In": 2.83}, "neighbours": {"Pd": "8 In (4 at 2.76 and 4 at 2.78 Å) [cube]", "Au": "8 In (4 at 2.83, 2 at 2.84 and 2 at 2.85 Å) [cube]", "In1": "2 Pd at 2.78 Å, 2 Au at 2.85 Å and 6 In (1 at 3.14, 4 at 3.21 and 1 at 3.37 Å)", "In2": "1 Pd at 2.76 Å, 3 Au (2 at 2.83 and 1 at 2.84 Å) and 6 In at 3.20 to 3.32 Å"}, "lowest_mixture_of_other_formulas": [{"formula": "PdAuIn4", "space_group": "P4/mmm", "share_of_atoms": 0.667, "formation_energy_eV_per_atom": -0.402, "structure_is_from": "Alexandria"}, {"formula": "AuIn2", "space_group": "Fm-3m", "share_of_atoms": 0.333, "formation_energy_eV_per_atom": -0.312, "structure_is_from": "the Materials Project"}], "energy_above_that_mixture_meV_per_atom": -4}, "structure": {"cell": {"a": 4.595, "b": 6.514, "c": 13.787}, "sites": [["Pd", "2a", 0, 0, 0], ["Au", "4i", 0, 0, 0.3333], ["In", "4h", 0, 0.2589, 0.5], ["In", "8l", 0, 0.2458, 0.1629]], "relaxed_in": "r²SCAN", "before_relaxation": {"source": "a guess, made by putting other elements into another crystal's structure, and relaxing or resizing it with learned potentials", "space_group": "Immm", "cell": {"a": 4.608, "b": 6.54, "c": 13.808}, "sites": [["Pd", "2a", 0, 0, 0], ["Au", "4i", 0, 0, 0.3323], ["In", "4h", 0, 0.2582, 0.5], ["In", "8l", 0, 0.2462, 0.1625]]}}, "notes_on_the_results": {"notes": ["The relaxed crystal is itself among the listed phases, one built by analogy with a form of PdAu₂Al₆.", "No lower state came from starting with parallel spins."]}, "run_times": {"relaxation_and_ground_state": ["The learned potential PET-MAD, first guess at the structure, which DFT may not use (9 atoms): 10 s on 4 vCPUs (Intel Xeon).", "Our DFT code, r²SCAN single point, 5 runs (9 atoms): from 10 s (160 k-points, light settings) to 25 s (480 k-points) on 4 vCPUs (AMD EPYC), summing to 79 s.", "Our DFT code, r²SCAN relaxation, 2 runs (9 atoms): 9 s (192 k-points, 5 steps) and 9 s (480 k-points, 4 steps) on 16 vCPUs (AMD EPYC).", "Our DFT code, r²SCAN single point with band energies (9 atoms, 240 k-points, bands at 175 k-points): 12 s on 16 vCPUs (AMD EPYC).", "Our DFT code, r²SCAN single point with density of states (9 atoms, 135 k-points, 1,080-point k-mesh for the density of states): 8 s on 16 vCPUs (AMD EPYC).", "Our DFT code, r²SCAN+SOC single point with density of states (9 atoms, 135 k-points, 1,080-point k-mesh for the density of states): 32 s on 16 vCPUs (AMD EPYC).", "Together these used 25 vCPU-minutes."]}}